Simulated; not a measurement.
{"series": "added I, on bare Ag(100)", "what_changes": "the coverage", "about": "These values are gathered from the members' own records, and the series may have further members that aren't given here. A pair of members is compared in the methods that have both. The methods disagree on it if two put it in opposite orders, each by more than any stated margin, and it's otherwise too close to tell if one is within that margin. Signs are counted likewise. A percentage is null where the mean size is within the margin. Agreement between methods doesn't show that they're right.", "quantities": [{"quantity": "the mean energy of 1/2 I₂(g) → I(surface), in eV", "methods_and_checks": ["r²SCAN+rVV10, on the lowest structures that a search on learned potentials and DFT's relaxations found. A mean or a change counts from the starting surface. RPBE and rev-vdW-DF2 are single points on the r²SCAN+rVV10 structures and lattice, and of those only rev-vdW-DF2 has dispersion. The cell keeps the untreated lattice, so a modified layer can be strained. Energies have no zero-point, thermal or spin–orbit terms, and none is a barrier. Against measurements, r²SCAN+rVV10 overbound atoms on metals by a mean 12% of their bonds (28% for halogens), where RPBE erred by 5%, and its shifts of levels were off by 38%. Both missed our marks."], "members": [{"member": "0.8 per nm², or 1/16 for each (1×1) cell of the unreconstructed face", "note": "The added atoms lie on the surface, and break none of its back bonds.", "r²SCAN+rVV10": -1.96, "RPBE": -1.12, "rev-vdW-DF2": -1.62}, {"member": "3.0 per nm², or 1/4 for each (1×1) cell of the unreconstructed face", "note": "The added atoms lie on the surface, and break none of its back bonds.", "r²SCAN+rVV10": -2.01, "RPBE": -1.17, "rev-vdW-DF2": -1.68}, {"member": "6.0 per nm², or 1/2 for each (1×1) cell of the unreconstructed face", "note": "The added atoms lie on the surface, and break none of its back bonds.", "r²SCAN+rVV10": -1.83, "RPBE": -0.91, "rev-vdW-DF2": -1.52}, {"member": "9.0 per nm², or 3/4 for each (1×1) cell of the unreconstructed face", "note": "Back bonds broken in the cell: 32. Added atoms that lie beneath a neighbour: 3. Atoms other than H, N, O, S and halogens that lie over 1.2 Å from the starting places that they best match: 4 Ag (up to 7.4 Å; 4 lifted by over 1.5 Å, and at most 5.0). New bonds among the surface's own atoms: 4 Ag–Ag.", "r²SCAN+rVV10": -1.37, "RPBE": -0.77, "rev-vdW-DF2": -1.16}, {"member": "12.0 per nm², or 1 for each (1×1) cell of the unreconstructed face", "note": "Back bonds broken in the cell: 51. Added atoms that lie beneath a neighbour: 7. Atoms other than H, N, O, S and halogens that lie over 1.2 Å from the starting places that they best match: 8 Ag (up to 6.3 Å; 8 lifted by over 1.5 Å, and at most 5.4). With so many moved, another matching of the atoms could give far fewer broken and new bonds. New bonds among the surface's own atoms: 5 Ag–Ag. The added atoms have parted a group of 8 of its own atoms from the rest, so which atom came from where is unsure.", "r²SCAN+rVV10": -1.23, "RPBE": -0.67, "rev-vdW-DF2": -1.02}], "agreement": {"margin": 0.03, "all methods": {"on_each_member's_sign": {"agree": 5, "disagree": 0}, "on_each_pair's_order": {"agree": 10, "disagree": 0}}, "RPBE against r²SCAN+rVV10": {"on_each_member's_sign": {"agree": 5, "disagree": 0}, "on_each_pair's_order": {"agree": 10, "disagree": 0}, "mean_difference": 0.752, "mean_absolute_difference_as_percent_of_the_mean_size": 44.8, "mean_absolute_difference_in_changes_between_members_as_percent_of_their_mean_size": 44.7}, "rev-vdW-DF2 against r²SCAN+rVV10": {"on_each_member's_sign": {"agree": 5, "disagree": 0}, "on_each_pair's_order": {"agree": 10, "disagree": 0}, "mean_difference": 0.28, "mean_absolute_difference_as_percent_of_the_mean_size": 16.7, "mean_absolute_difference_in_changes_between_members_as_percent_of_their_mean_size": 17.7}}}, {"quantity": "the change of the work function, in eV", "methods_and_checks": [{"for": ["0.8 per nm², or 1/16 for each (1×1) cell of the unreconstructed face", "3.0 per nm², or 1/4 for each (1×1) cell of the unreconstructed face", "6.0 per nm², or 1/2 for each (1×1) cell of the unreconstructed face"], "about": "r²SCAN+rVV10, on the lowest structures that a search on learned potentials and DFT's relaxations found. A mean or a change counts from the starting surface. RPBE and rev-vdW-DF2 are single points on the r²SCAN+rVV10 structures and lattice, and of those only rev-vdW-DF2 has dispersion. The cell keeps the untreated lattice, so a modified layer can be strained. Energies have no zero-point, thermal or spin–orbit terms, and none is a barrier. Against measurements, r²SCAN+rVV10 overbound atoms on metals by a mean 12% of their bonds (28% for halogens), where RPBE erred by 5%, and its shifts of levels were off by 38%. Both missed our marks."}, {"for": ["9.0 per nm², or 3/4 for each (1×1) cell of the unreconstructed face", "12.0 per nm², or 1 for each (1×1) cell of the unreconstructed face"], "about": "r²SCAN+rVV10, on the lowest structures that a search on learned potentials and DFT's relaxations found. A mean or a change counts from the starting surface. RPBE and rev-vdW-DF2 are single points on the r²SCAN+rVV10 structures and lattice, and of those only rev-vdW-DF2 has dispersion. The cell keeps the untreated lattice, so a modified layer can be strained. Energies have no zero-point, thermal or spin–orbit terms, and none is a barrier. Against measurements, r²SCAN+rVV10 overbound atoms on metals by a mean 12% of their bonds (28% for halogens), where RPBE erred by 5%, and its shifts of levels were off by 38%. Both missed our marks. A rebuilt layer's shift of levels depends on the structure that its search ended in, which all the methods share. In 76 such layers a second search moved it by a mean 22% (0.24 eV) in r²SCAN+rVV10, and by up to 2 eV, with a change of sign. It moved 78 plain overlayers' shifts by a mean 4%, and seven of those by 0.05 to 0.5 eV."}], "members": [{"member": "0.8 per nm², or 1/16 for each (1×1) cell of the unreconstructed face", "r²SCAN+rVV10": 0.15, "RPBE": 0.16, "rev-vdW-DF2": 0.12}, {"member": "3.0 per nm², or 1/4 for each (1×1) cell of the unreconstructed face", "r²SCAN+rVV10": 0.45, "RPBE": 0.47, "rev-vdW-DF2": 0.33}, {"member": "6.0 per nm², or 1/2 for each (1×1) cell of the unreconstructed face", "r²SCAN+rVV10": 0.85, "RPBE": 0.81, "rev-vdW-DF2": 0.64}, {"member": "9.0 per nm², or 3/4 for each (1×1) cell of the unreconstructed face", "r²SCAN+rVV10": 1.37, "RPBE": 1.3, "rev-vdW-DF2": 1.09}, {"member": "12.0 per nm², or 1 for each (1×1) cell of the unreconstructed face", "r²SCAN+rVV10": 1.35, "RPBE": 1.26, "rev-vdW-DF2": 1.05}], "agreement": {"margin": 0.03, "all methods": {"on_each_member's_sign": {"agree": 5, "disagree": 0}, "on_each_pair's_order": {"agree": 9, "disagree": 0, "too_close_to_tell": 1}}, "RPBE against r²SCAN+rVV10": {"on_each_member's_sign": {"agree": 5, "disagree": 0}, "on_each_pair's_order": {"agree": 9, "disagree": 0, "too_close_to_tell": 1}, "mean_difference": -0.034, "mean_absolute_difference_as_percent_of_the_mean_size": 5.5, "mean_absolute_difference_in_changes_between_members_as_percent_of_their_mean_size": 9.0}, "rev-vdW-DF2 against r²SCAN+rVV10": {"on_each_member's_sign": {"agree": 5, "disagree": 0}, "on_each_pair's_order": {"agree": 9, "disagree": 0, "too_close_to_tell": 1}, "mean_difference": -0.188, "mean_absolute_difference_as_percent_of_the_mean_size": 22.5, "mean_absolute_difference_in_changes_between_members_as_percent_of_their_mean_size": 21.0}}}, {"quantity": "the energy to take off Ag(g), in eV", "methods_and_checks": ["r²SCAN+rVV10. Each value is one local removal from the lowest structure that a search found, with ligands from within 5 Å. What stays behind was only relaxed, so a value is an upper bound, and can jump by several eV between members with the atom that was within reach and how well its hole heals. All the methods share those structures, so their agreement doesn't make such a jump a trend in etching. None has been checked against a measurement. RPBE and rev-vdW-DF2 are single points on the r²SCAN+rVV10 structures and lattice, and of those only rev-vdW-DF2 has dispersion. The cell keeps the untreated lattice, so a modified layer can be strained. Energies have no zero-point, thermal or spin–orbit terms, and none is a barrier."], "members": [{"member": "0.8 per nm², or 1/16 for each (1×1) cell of the unreconstructed face", "note": "Bonds cut: 8 Ag–Ag and 1 Ag–I.", "r²SCAN+rVV10": 3.58, "RPBE": 2.23, "rev-vdW-DF2": 3.13}, {"member": "3.0 per nm², or 1/4 for each (1×1) cell of the unreconstructed face", "note": "Bonds cut: 8 Ag–Ag and 1 Ag–I.", "r²SCAN+rVV10": 3.58, "RPBE": 2.19, "rev-vdW-DF2": 3.13}, {"member": "6.0 per nm², or 1/2 for each (1×1) cell of the unreconstructed face", "note": "Bonds cut: 8 Ag–Ag and 2 Ag–I.", "r²SCAN+rVV10": 3.64, "RPBE": 2.2, "rev-vdW-DF2": 3.17}, {"member": "9.0 per nm², or 3/4 for each (1×1) cell of the unreconstructed face", "note": "Bonds cut: 2 Ag–Ag and 2 Ag–I.", "r²SCAN+rVV10": 3.79, "RPBE": 2.86, "rev-vdW-DF2": 3.29}, {"member": "12.0 per nm², or 1 for each (1×1) cell of the unreconstructed face", "note": "Bonds cut: 2 Ag–Ag and 4 Ag–I.", "r²SCAN+rVV10": 3.54, "RPBE": 2.49, "rev-vdW-DF2": 2.94}], "agreement": {"margin": 0.03, "all methods": {"on_each_member's_sign": {"agree": 5, "disagree": 0}, "on_each_pair's_order": {"agree": 4, "disagree": 3, "too_close_to_tell": 3}}, "RPBE against r²SCAN+rVV10": {"on_each_member's_sign": {"agree": 5, "disagree": 0}, "on_each_pair's_order": {"agree": 4, "disagree": 3, "too_close_to_tell": 3}, "mean_difference": -1.23, "mean_absolute_difference_as_percent_of_the_mean_size": 34.0, "mean_absolute_difference_in_changes_between_members_as_percent_of_their_mean_size": 242.9}, "rev-vdW-DF2 against r²SCAN+rVV10": {"on_each_member's_sign": {"agree": 5, "disagree": 0}, "on_each_pair's_order": {"agree": 9, "disagree": 0, "too_close_to_tell": 1}, "mean_difference": -0.494, "mean_absolute_difference_as_percent_of_the_mean_size": 13.6, "mean_absolute_difference_in_changes_between_members_as_percent_of_their_mean_size": 62.5}}}, {"quantity": "the energy to take off AgI(g), in eV", "methods_and_checks": ["r²SCAN+rVV10. Each value is one local removal from the lowest structure that a search found, with ligands from within 5 Å. What stays behind was only relaxed, so a value is an upper bound, and can jump by several eV between members with the atom that was within reach and how well its hole heals. All the methods share those structures, so their agreement doesn't make such a jump a trend in etching. None has been checked against a measurement. RPBE and rev-vdW-DF2 are single points on the r²SCAN+rVV10 structures and lattice, and of those only rev-vdW-DF2 has dispersion. The cell keeps the untreated lattice, so a modified layer can be strained. Energies have no zero-point, thermal or spin–orbit terms, and none is a barrier."], "members": [{"member": "0.8 per nm², or 1/16 for each (1×1) cell of the unreconstructed face", "note": "Bonds cut: 8 Ag–Ag and 3 Ag–I. It had 1 of its 1 ligand already.", "r²SCAN+rVV10": 3.94, "RPBE": 2.03, "rev-vdW-DF2": 3.32}, {"member": "3.0 per nm², or 1/4 for each (1×1) cell of the unreconstructed face", "note": "Bonds cut: 8 Ag–Ag and 3 Ag–I. It had 1 of its 1 ligand already.", "r²SCAN+rVV10": 3.98, "RPBE": 2.0, "rev-vdW-DF2": 3.38}, {"member": "6.0 per nm², or 1/2 for each (1×1) cell of the unreconstructed face", "note": "Bonds cut: 8 Ag–Ag and 4 Ag–I. It had 1 of its 1 ligand already.", "r²SCAN+rVV10": 3.0, "RPBE": 0.85, "rev-vdW-DF2": 2.48}, {"member": "9.0 per nm², or 3/4 for each (1×1) cell of the unreconstructed face", "note": "Bonds cut: 2 Ag–Ag and 2 Ag–I. It had 1 of its 1 ligand already.", "r²SCAN+rVV10": 2.35, "RPBE": 1.27, "rev-vdW-DF2": 2.05}, {"member": "12.0 per nm², or 1 for each (1×1) cell of the unreconstructed face", "note": "Bonds cut: 2 Ag–Ag and 5 Ag–I. It had 1 of its 1 ligand already.", "r²SCAN+rVV10": 2.36, "RPBE": 1.1, "rev-vdW-DF2": 1.92}], "agreement": {"margin": 0.03, "all methods": {"on_each_member's_sign": {"agree": 5, "disagree": 0}, "on_each_pair's_order": {"agree": 6, "disagree": 2, "too_close_to_tell": 2}}, "RPBE against r²SCAN+rVV10": {"on_each_member's_sign": {"agree": 5, "disagree": 0}, "on_each_pair's_order": {"agree": 6, "disagree": 2, "too_close_to_tell": 2}, "mean_difference": -1.68, "mean_absolute_difference_as_percent_of_the_mean_size": 53.6, "mean_absolute_difference_in_changes_between_members_as_percent_of_their_mean_size": 59.1}, "rev-vdW-DF2 against r²SCAN+rVV10": {"on_each_member's_sign": {"agree": 5, "disagree": 0}, "on_each_pair's_order": {"agree": 9, "disagree": 0, "too_close_to_tell": 1}, "mean_difference": -0.496, "mean_absolute_difference_as_percent_of_the_mean_size": 15.9, "mean_absolute_difference_in_changes_between_members_as_percent_of_their_mean_size": 16.5}}}]}